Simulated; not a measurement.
{"formula": "Y2Ti2O7", "space_group": "Fd-3m", "property": "relaxed structure and ground state", "method": {"name": "r²SCANh", "program": "dft", "in_general": "The crystal is relaxed with density functional theory in a plane-wave PAW code, using r²SCANh, a hybrid of r²SCAN with a tenth of exact exchange, with spin. DFT starts from a learned potential's guess (PET-MAD or PET-OMat) where that lies near the starting structure, and from the starting structure too where the guess goes far. A few collinear magnetic orders are tried wherever a moment survives, and the relaxation keeps the starting symmetry unless such an order lowers it. All this is at 0 K, for perfectly ordered crystals, without zero-point energy, spin–orbit coupling, a Hubbard U or long-range dispersion forces. Here r²SCAN relaxes each crystal first and searches its magnetic orders. r²SCANh then relaxes it again on a coarser k-mesh, and its energy is corrected to the usual mesh by the change that r²SCAN shows between the two. That leaves an error of about 2 meV per atom in an insulator, and up to 20 in a metal. Where both functionals give a crystal no moments and a gap of over 0.15 eV, and r²SCAN shows that the coarser mesh displaces its structure, that is corrected in the same way."}, "structure": {"origin_choice": 2, "cell": {"a": 10.07}, "sites": [["Y", "16c", 0, 0, 0], ["Ti", "16d", 0.5, 0.5, 0.5], ["O", "8a", 0.125, 0.125, 0.125], ["O", "48f", 0.4206, 0.125, 0.125]], "relaxed_in": "r²SCANh", "starting_structure": "a measured one from the Crystallography Open Database", "before_relaxation": {"space_group": "Fd-3m", "origin_choice": 2, "cell": {"a": 10.099}, "sites": [["Y", "16c", 0, 0, 0], ["Ti", "16d", 0.5, 0.5, 0.5], ["O", "8a", 0.125, 0.125, 0.125], ["O", "48f", 0.4247, 0.125, 0.125]]}}, "values": {"volume_Å3_per_atom": 11.61, "density_g_per_cm3": 5.01, "band_gap_eV": 4.21, "least_direct_gap_eV": 4.22, "magnetic_order": "none"}, "measured": ["Measured at 293 K: a = 10.099 Å (Chtoun et al., European Journal of Solid State and Inorganic Chemistry 34, 553, 1997; COD 4030878). The relaxed volume is 0.9% smaller. In the measured cell, the relaxed fractional coordinates put every atom within 0.05 Å of its measured place."], "notes_on_the_results": {"notes": ["Relaxed Y₂Ti₂O₇: space group Fd-3m, 22 atoms in the primitive cell, 11.61 Å³ per atom, 5.01 g/cm³", "Neighbours: Y has 8 O (2 at 2.18 and 6 at 2.47 Å, the nearest two 180° apart). Ti has 6 O at 1.95 Å [TiO₆ octahedron, angles 84 to 96°]. O1 has 4 Y at 2.18 Å. O2 has 2 Ti at 1.95 Å (132° apart) and 2 Y at 2.47 Å. The shortest Y–Y distance is 3.56 Å, Y–Ti 3.56 Å and Ti–Ti 3.56 Å.", "Formation energy: −3.684 eV per atom, from hcp Y (space group P6_3/mmc, ferromagnetic in the lowest state that our search found in r²SCANh, unlike the real metal; the moments lower it by about 75 meV per atom), hcp Ti (space group P6_3/mmc) and O₂ molecules.", "Magnetism: no moments.", "r²SCAN had relaxed the crystal to 11.69 Å³ per atom.", "Band gap (r²SCANh): 4.21 eV, indirect, from X to Γ. The least direct gap is 4.22 eV, at Γ. On this structure r²SCAN's gap is 3.32 eV, and its least direct gap is 3.33 eV."]}, "run_times": {"this_calculation": ["r²SCAN single point, 4 runs (22 atoms): from 5 s (16 k-points) to 34 s (4×4×4 k-mesh, spin-polarised) on 4 vCPUs, summing to 65 s.", "r²SCAN relaxation (22 atoms, 4×4×4 k-mesh, 4 steps): 37 s on 4 vCPUs (Intel Xeon).", "r²SCANh relaxation (22 atoms, 16 k-points, 4 steps): 64 s on 16 vCPUs (Intel Xeon).", "r²SCAN single point with band energies, 2 runs (22 atoms, 4×4×4 k-mesh): 11 s (bands at 20 k-points) and 11 s (bands at 5 k-points) on 4 vCPUs.", "r²SCANh single point with band energies (22 atoms, 3×3×3 k-mesh, bands at 3 k-points): 42 s on 16 vCPUs (AMD EPYC).", "Together these used 37 vCPU-minutes."]}}